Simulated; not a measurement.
{"property": "capture of carriers at a defect's level", "host": "wurtzite AlN", "formula": "AlN", "space_group": "P6_3mc", "defect": "Mg on a site of Al next to an interstitial H", "symbol": "Mg_Al–H_i", "level": "(-1/-2)", "series": ["Capture at the levels of Mg_Al–H_i in wurtzite AlN", "Capture at the (-1/-2) level of Mg_Al in wurtzite AlN, alone and with a neighbouring defect", "Capture at the (-1/-2) level of H_i in wurtzite AlN, alone and with a neighbouring defect"], "method": "Every value is calculated by DFT, and not measured, in our plane-wave PAW DFT code. Each is under its method's name: the screened hybrid HSE06; DD-r²SCAN, which is r²SCAN with a share of 1/ε∞ = 0.236 of unscreened exact exchange; the middle-range hybrid HISS; or plain r²SCAN, whose gap is too narrow. The cell has 160 sites, on r²SCAN's lattice, with one mean-value k-point and smooth cutoffs centred on 480 eV (HSE06 and HISS) and 510 eV (DD-r²SCAN and r²SCAN). Each charge's start came from a search of many sites, shapes and spins in r²SCAN and HSE06, on an earlier build. HSE06 relaxed those starts. To find two states that a downhill path joins, one charge's structure is then given the other charge and relaxed. Each method relaxed both states at those spins, and followed each along the line through the minima, with closed shells kept unpolarised. Lower electronic states were searched for at both minima's structures, and not at the other points. The points take a looser SCF tolerance than the default, which moved a test's energy by under 0.2 meV. Where the carrier leaves its orbital on the defect, the difference of the two curves is extended as a straight line. Levels have Kumagai and Oba's correction (Phys. Rev. B 89, 195205), and count from that method's own band edges. The ions beyond the cell are added, as a second vibration that a point charge displaces, to the relaxation energies, Huang–Rhys factors, light, barriers and cross-sections. Cross-sections follow Alkauskas, Yan and Van de Walle (Phys. Rev. B 90, 075202), on each method's anharmonic curves. All take HSE06's electron–phonon coupling with the bands within 26 meV of the edge, uncorrected for the cell's charge, and a point charge's Sommerfeld factor at HSE06's harmonic mean mass. That analysis is by our own code. There is no spin–orbit coupling, dispersion term, vibrational entropy or narrowing of the gap by vibrations.", "lab_check": {"result": "This kind missed most of the marks that were set before it was compared with measurements. Only its levels passed. The figures are HSE06's, mostly for Si, Ge and GaN, and no gate oxide or silicon nitride was checked.", "levels": "Passed in HSE06 and DD-r²SCAN, and missed in the other two. 55 of 57 were found, and missed by 0.13 eV on average (10% of the gap), and by up to 0.67. DD-r²SCAN's missed by 0.13, HISS's by 0.18 and r²SCAN's by 0.28. Differences within a host missed by 0.14 eV, which is 90% of their mean size, though those over 0.2 eV had the right sign in 93% of pairs. The only three in oxides (Ga₂O₃ and ZnO) were all about 0.4 eV too shallow (34 to 71% of their depth). HSE06's gaps of GaN and AlN are 8% too narrow, and the other hybrids' 5 to 16% too wide. Oxides' gaps may be further off.", "relaxation_energies": "Missed. 20 were too large by 0.17 eV on average (53% of the measured mean), as an offset and not a factor, and the other hybrids' were larger still. In GaN about 0.07 eV of that comes from how the measured ones are defined. Changes within a host were good to 28%, and those over 0.1 eV had the right sign in 96% of pairs. Ten phonon energies were 37% too low, largely as they leave out the ions beyond the cell.", "light": "Missed. All 16 energies were too low, by 0.45 eV on average (17%; DD-r²SCAN's missed by 12% and HISS's by 11%) and by up to 1.3 in ZnO, though changes over 0.2 eV within a host all had the right sign. Ten widths in GaN were within 11% on average, but their order was unreliable.", "cross_sections": "Missed badly. 30 of 44 got a value. The 16 that release under three times their relaxation energy were off by a median factor of 10, and by up to 10⁵. The other 14 were off by a median factor of about 6,000, and by up to 10¹⁰ or more, nearly all too low, as were all 7 at attractive centres.", "barriers": "Missed. The cross-sections' own had a value for only 11, which missed by 0.02 eV on average, or as much as their size. Of the 16 classical barriers on the curves, 8 were under 0.1 eV, and the rest were 0.12 to 2.3 eV. So a high barrier or a small cross-section here doesn't show that the real capture is slow."}, "known_error": "A random sample, of 69 levels of 25 defects, was repeated in HSE06 in a cell about twice as large, at one k-point. In gaps over 2 eV the levels moved by 0.3% of the gap on average, the relaxation energies by 1.5% of their mean and the barriers by 5% of theirs. In narrower gaps those were 1.3%, 7% and 27%, the last mostly in a few cases. Cross-sections typically moved under twofold, but at worst by over 10⁵ (in Ge). By the later, fuller set of those repeats, about one in nine distances between the minima, and one in seven Huang–Rhys factors, moved by 10% or more. Searching 26 crossings in all coordinates changed their barriers by about 20% of their mean, and lowered 5 by over 0.1 eV. In a small cell, VASP's HSE06 repeated 172 sums of the two relaxation energies to 0.3% of their mean in the wider gaps, and to 0.5% in the narrower. In one more it ended in another electronic state, and was 55% higher. A barrier that rests on an extended curve is rough. Searching 61 defects again, with three times the random moves, found a lower state at 7 of their 183 stable charges (4%).", "definitions": "Q is the mass-weighted distance along the straight line from the higher charge's minimum (x = 0) to the lower's (x = 1). A charge's relaxation energy is its energy at the other's structure above its own minimum. Its phonon energy is from the cell's curvature along Q about that minimum, and its Huang–Rhys factor counts the phonons in its relaxation. A barrier on the curves is the least classical energy at which the two states meet, with the carrier at its band's edge. Tunnelling or a crossing off the line can make a real activation energy far lower, and a repulsive centre's field adds to it. Marcus's is (released − λ)²/4λ, for the mean relaxation energy λ, where the two are within twofold. A capture is inverted if it releases more than the final charge's relaxation energy. Light's energies are vertical ones, between the level and that band's edge. They're given where they lie in the gap and both charges keep the carrier on the defect, and don't show that it glows. A width is at half height, for a Gaussian. It takes one vibration along the line for all those in the cell, and so is narrower than they would give wherever soft and stiff ones both take part. A cross-section is for direct capture by many phonons alone, into one final structure, and is the coefficient over √(3kT/m), with the density-of-states mass. It leaves out capture through excited or hydrogen-like states, other vibrations, Auger capture and light, so a real one can be far larger. The carrier is taken to be in its band, though many oxides trap holes by themselves. A host's atom between the sites, with an empty site beside it, has sometimes just swung aside by about 1 Å, with its bonds whole. A small v is a vacancy.", "notes_with_values_in_HSE06_unless_they_name_another_method": ["Some of these results are doubtful; see the notes after them."], "band_gap_eV": {"HSE06": 5.59, "DD-r²SCAN": 6.65, "HISS": 6.62, "r²SCAN": 4.91}, "level_above_valence_band_eV": {"HSE06": 2.89, "DD-r²SCAN": 3.38, "HISS": 3.29, "r²SCAN": 2.37}, "distance_between_the_minima_u½Å": {"HSE06": 1.49, "DD-r²SCAN": 1.53, "HISS": 1.54, "r²SCAN": 1.46}, "longest_move_of_an_atom_Å": {"HSE06": 0.3, "DD-r²SCAN": 0.32, "HISS": 0.32, "r²SCAN": 0.29}, "part_of_each_relaxation_energy_from_ions_beyond_the_cell_eV": 0.2, "states": [{"charge": -1, "net_spin_μB": 1, "structure_in_HSE06": "One H lies between the sites, with 3 Al at 1.97 to 2.06 Å, 4 N at 2.07 to 2.32 Å and 1 Mg at 2.32 Å. One Mg lies on a 4-fold site of Al, with 4 N at 2.02 to 2.04 Å and 1 H at 2.32 Å. Those two atoms are 2.32 Å apart.", "relaxation_energy_eV": {"HSE06": 1.22, "DD-r²SCAN": 1.31, "HISS": 1.39, "r²SCAN": 1.1}, "phonon_energy_meV": {"HSE06": 63, "DD-r²SCAN": 64, "HISS": 66, "r²SCAN": 60}, "Huang_Rhys_factor": {"HSE06": 18.0, "DD-r²SCAN": 19.0, "HISS": 20.0, "r²SCAN": 17.0}}, {"charge": -2, "net_spin_μB": 0, "structure_in_HSE06": "One H lies between the sites, with 3 Al at 1.75 to 1.76 Å. One Mg lies on a 4-fold site of Al, with 4 N at 2.03 to 2.06 Å and 1 H at 2.56 Å. Those two atoms are 2.56 Å apart.", "relaxation_energy_eV": {"HSE06": 1.52, "DD-r²SCAN": 1.64, "HISS": 1.7, "r²SCAN": 1.45}, "phonon_energy_meV": {"HSE06": 74, "DD-r²SCAN": 76, "HISS": 76, "r²SCAN": 74}, "Huang_Rhys_factor": {"HSE06": 20.0, "DD-r²SCAN": 21.0, "HISS": 21.0, "r²SCAN": 19.0}}], "electron_capture": {"reaction": "Mg_Al–H_i(-1) + e⁻ → Mg_Al–H_i(-2)", "centre": "repulsive", "energy_released_eV": {"HSE06": 2.71, "DD-r²SCAN": 3.26, "HISS": 3.33, "r²SCAN": 2.53}, "Marcus's_barrier_eV": {"HSE06": 0.33, "DD-r²SCAN": 0.54, "HISS": 0.51, "r²SCAN": 0.31}, "emitted_light_eV": {"HSE06": 1.19, "DD-r²SCAN": 1.62, "HISS": 1.63, "r²SCAN": 1.08}, "its_width_at_0_K_eV": {"HSE06": 0.8, "DD-r²SCAN": 0.84, "HISS": 0.85, "r²SCAN": 0.79}, "absorbed_light_that_frees_the_carrier_eV": {"HSE06": 3.93, "DD-r²SCAN": 4.58, "HISS": 4.72, "r²SCAN": 3.63}, "direct_multiphonon_cross_section_at_300_K_cm²": {"HSE06": 1.4e-18, "DD-r²SCAN": 7.5e-20, "HISS": 7.6e-20, "r²SCAN": 2.6e-18}, "its_range_among_the_hybrids_in_decades": 1.3, "in_HSE06": {"coupling_eV_per_u½Å": 0.079, "coupling_taken_at": "Mg_Al–H_i(-2)", "Sommerfeld_factor_at_300_K": 0.0077, "coefficient_at_300_K_cm³_per_s": 2.9e-11, "cross_section_cm²": {"150 K": 2.1e-19, "450 K": 4.7e-18}, "its_activation_energy_near_300_K_eV": 0.08}}, "hole_capture": {"reaction": "Mg_Al–H_i(-2) + h⁺ → Mg_Al–H_i(-1)", "centre": "attractive", "energy_released_eV": {"HSE06": 2.89, "DD-r²SCAN": 3.38, "HISS": 3.29, "r²SCAN": 2.37}, "barrier_rests_on_an_extended_curve_in": "DD-r²SCAN, HISS and r²SCAN", "Marcus's_barrier_eV": {"HSE06": 0.42, "DD-r²SCAN": 0.61, "HISS": 0.49, "r²SCAN": 0.24}, "emitted_light_eV": {"HSE06": 1.66, "DD-r²SCAN": 2.07, "HISS": 1.9, "r²SCAN": 1.27}, "its_width_at_0_K_eV": {"HSE06": 0.64, "DD-r²SCAN": 0.66, "HISS": 0.69, "r²SCAN": 0.6}, "absorbed_light_that_frees_the_carrier_eV": {"HSE06": 4.4, "DD-r²SCAN": 5.03, "HISS": 4.99, "r²SCAN": 3.82}, "doubts_on_the_cross_section": "With the coupling at Mg_Al–H_i(-2) instead, HSE06 gives 9.9e-20 cm². An attractive centre often captures much faster through its hydrogen-like states.", "direct_multiphonon_cross_section_at_300_K_cm²": {"HSE06": 3.8e-21, "DD-r²SCAN": 1.8e-23, "HISS": 5.3e-22, "r²SCAN": 2.1e-19}, "its_range_among_the_hybrids_in_decades": 2.3, "in_HSE06": {"coupling_eV_per_u½Å": 0.0026, "coupling_taken_at": "Mg_Al–H_i(-1)", "Sommerfeld_factor_at_300_K": 32.0, "coefficient_at_300_K_cm³_per_s": 3.6e-14, "cross_section_cm²": {"150 K": 5e-21, "450 K": 6e-21}, "its_activation_energy_near_300_K_eV": 0.01}}, "agreement_between_methods": {"the_level_lies": {"in the gap's upper half": "HSE06 and DD-r²SCAN", "in the gap's lower half": "HISS and r²SCAN"}, "the_lower_barrier_on_the_curves_is": {"the electron's": "HSE06, DD-r²SCAN, HISS and r²SCAN"}, "the_electron's_capture_is": {"inverted": "HSE06, DD-r²SCAN, HISS and r²SCAN"}, "the_hole's_capture_is": {"inverted": "HSE06, DD-r²SCAN, HISS and r²SCAN"}, "range_of_λ_among_the_hybrids_as_percent_of_its_mean": 12}, "atoms_in_HSE06": {"orbital_that_takes_the_carrier": "By Löwdin's projections at x = 0.5 and one k-point, which can make like atoms differ, it has 40% on H1 (mostly s), 8% on N3 (mostly p), 8% on N2 (mostly p), 7% on N6 (mostly p), 6% on N7 (mostly p) and 6% on N8 (mostly p), and 1% on the half of the atoms that is furthest from the defect.", "bonds_and_near_distances_that_change_most_Å_from_-1_to_-2": ["Al3–H1 2.064 → 1.748", "Al2–H1 1.970 → 1.760", "Al1–H1 1.970 → 1.760", "Al1–N9 1.906 → 1.996", "N11–Al3 1.906 → 1.996", "Al2–N10 1.906 → 1.995"], "columns": "atom | place at x = 0, in Å from the defect's middle | move to x = 1, in Å | moments at x = 0 and 1, in μB | Bader charges likewise", "nearest_atoms": ["H1 | 0.74 -0.43 -0.78 | 0.07 -0.04 -0.29 | 0.32 0.00 | -0.23 -0.86", "Mg1 | -0.74 0.43 0.78 | 0.02 -0.01 -0.01 | 0.01 0.00 | 1.69 1.68", "Al1 | -0.72 -1.37 -1.70 | 0.10 0.06 0.05 | 0.05 0.00 | 2.48 2.49", "Al2 | 0.83 1.31 -1.70 | 0.00 -0.12 0.05 | 0.05 0.00 | 2.48 2.49", "N1 | -2.40 1.39 0.15 | 0.00 0.00 0.00 | 0.00 0.00 | -2.46 -2.47", "N2 | 0.94 1.41 0.17 | 0.00 0.03 0.04 | 0.09 0.00 | -2.40 -2.45", "N3 | -0.74 -1.52 0.17 | -0.02 -0.01 0.04 | 0.09 0.00 | -2.40 -2.45", "N4 | -0.74 0.43 2.83 | 0.00 0.00 0.01 | 0.00 0.00 | -2.47 -2.47", "Al3 | 2.34 -1.35 -1.70 | -0.11 0.06 0.04 | 0.05 0.00 | 2.48 2.49", "N5 | 2.39 -1.38 0.22 | 0.02 -0.01 0.04 | 0.06 0.00 | -2.45 -2.47", "N6 | -0.77 0.44 -2.31 | -0.05 0.03 -0.04 | 0.05 0.00 | -2.46 -2.48", "N7 | 2.39 0.43 -2.33 | 0.05 0.03 -0.05 | 0.04 0.00 | -2.47 -2.48", "N8 | 0.82 -2.29 -2.33 | 0.00 -0.07 -0.05 | 0.04 0.00 | -2.47 -2.48", "Al4 | 2.39 0.44 0.79 | -0.01 -0.01 0.00 | 0.02 0.00 | 2.48 2.48", "N9 | -2.29 -2.27 -2.31 | 0.03 0.02 0.02 | 0.00 0.00 | -2.48 -2.48", "N10 | 0.81 3.12 -2.31 | 0.00 -0.04 0.02 | 0.00 0.00 | -2.48 -2.48", "N11 | 3.91 -2.26 -2.29 | -0.03 0.02 0.02 | 0.00 0.00 | -2.48 -2.48"]}, "curves_in_HSE06": {"columns": "x | Q in u½Å | the cell's energy in eV above its own minimum, of Mg_Al–H_i(-1) | of Mg_Al–H_i(-2). Brackets mark a point that the curve leaves out, as one charge's electrons are changing their state there or before it, and a dash one that wasn't obtained.", "points": ["-1.61 | -2.40 | 2.581 | (6.698)", "-0.76 | -1.13 | 0.597 | 3.676", "-0.37 | -0.55 | 0.141 | 2.354", "0.00 | 0.00 | 0.000 | 1.318", "0.25 | 0.37 | 0.065 | 0.762", "0.50 | 0.75 | 0.260 | 0.347", "0.75 | 1.12 | 0.581 | 0.089", "1.00 | 1.49 | 1.025 | 0.000", "1.32 | 1.96 | 1.754 | 0.149", "1.63 | 2.43 | 2.667 | 0.609", "1.95 | 2.91 | (3.597) | 1.407", "2.28 | 3.40 | – | 2.605"]}, "host_crystal": {"primitive_cell_Å": ["3.1071 0.0000 0.0000", "-1.5536 2.6908 0.0000", "0.0000 0.0000 4.9789"], "supercell_matrix": [[-4, 0, 0], [1, -2, 2], [2, 5, 0]], "nearest_image_Å": 12.4, "means_over_directions_in_r²SCAN": {"optical_permittivity": 4.24, "static_permittivity": 8.23, "mean_longitudinal_optical_phonon_meV": 113}, "masses_of_one_band_and_valley_in_HSE06": {"electron": {"density_of_states": 0.3, "harmonic_mean": 0.3}, "hole": {"density_of_states": 1.6, "harmonic_mean": 0.64}}}, "notes_on_the_results": {"notes_with_values_in_HSE06_unless_they_name_another_method": ["Mg_Al–H_i(-1) is never the lowest charge (a negative U), by at least 1.11 eV: 0 and -2 are equal at 3.99 eV from the valence band's edge.", "In the search for starts this pair at -2 lay above its separated parts at every Fermi level, so there it isn't bound, and would last only while they can't move."]}, "run_times": ["HSE06 relaxation and search for lower electronic states in our DFT code, 3 runs (161 atoms): 16 to 20 s each on one H100.", "HSE06 in our DFT code: both charges' relaxations, the points of both curves, and the searches for lower electronic states (161 atoms): 108 s on one H100.", "HSE06 relaxation of the perfect supercell, and band edges in the primitive cell, in our DFT code (160 atoms): 16 s on one H200.", "HSE06 electron–phonon couplings with the band edges in our DFT code (161 atoms): 88 s on one H100.", "DD-r²SCAN in our DFT code: both charges' relaxations, the points of both curves, and the searches for lower electronic states (161 atoms): 157 s on one H100.", "DD-r²SCAN relaxation of the perfect supercell, and band edges in the primitive cell, in our DFT code (160 atoms): 17 s on one H200.", "HISS in our DFT code: both charges' relaxations, the points of both curves, and the searches for lower electronic states (161 atoms): 159 s on one H100.", "HISS relaxation of the perfect supercell, and band edges in the primitive cell, in our DFT code (160 atoms): 34 s on one H200.", "r²SCAN in our DFT code: both charges' relaxations, the points of both curves, and the searches for lower electronic states (161 atoms): 439 s on 32 vCPUs (AMD EPYC 9755).", "r²SCAN relaxation of the perfect supercell, and band edges in the primitive cell, in our DFT code (160 atoms): 12 s on one H200."]}